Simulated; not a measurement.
{"formula": "KMgH9C2O10", "space_group": "P-1", "property": "large polarons", "method": {"name": "r²SCAN, by Fröhlich's model and Feynman's solution of it, from the band masses, the Born charges and the vibrations at Γ", "program": "dft", "known_error": "In our tests on six simple semiconductors and halides, the electrons' coupling lay within 20% of the value that follows from measurements in five (listed by Devreese, arXiv:cond-mat/0004497) and was half of it in CuCl (whose measured phonon we took from memory), and holes, edges of d or f bands and compounds of Pb, Bi or Po weren't tested."}, "notes": ["The remaining notes are on the crystal's structure and ground state.", "The gap in r²SCAN is typically 20 to 30% too narrow, by our tests."], "caution": "Some of these results are doubtful; see the notes after them.", "values": {"electron_frohlich_coupling": null, "electron_polaron_binding_meV": null, "electron_polaron_mass_m_e": null, "hole_frohlich_coupling": null, "hole_polaron_binding_meV": null, "hole_polaron_mass_m_e": null, "mean_longitudinal_polar_phonon_meV": null}, "structure": {"cell": {"a": 5.305, "b": 6.669, "c": 6.985, "alpha": 116.32, "beta": 90.55, "gamma": 107.5}, "sites": [["K", "1a", 0, 0, 0], ["Mg", "1h", 0.5, 0.5, 0.5], ["H", "1c", 0, 0.5, 0], ["H", "2i", 0.0034, 0.668, 0.4256], ["H", "2i", 0.195, 0.2061, 0.5991], ["H", "2i", 0.3639, 0.7472, 0.8734], ["H", "2i", 0.4245, 0.9176, 0.7609], ["C", "2i", 0.3722, 0.6938, 0.2024], ["O", "2i", 0.1374, 0.2714, 0.51], ["O", "2i", 0.1983, 0.6721, 0.0524], ["O", "2i", 0.2927, 0.5681, 0.2986], ["O", "2i", 0.3919, 0.1597, 0.7564], ["O", "2i", 0.4629, 0.7847, 0.7682]], "relaxed_in": "r²SCAN", "starting_structure": "a calculated one from the Materials Project"}, "ground_state": {"method": "r²SCAN", "program": "dft", "energy_above_hull_meV_per_atom": 1, "magnetic_order": "none"}, "notes_on_the_results": {"notes": ["A vibration at Γ is imaginary, at 508i cm⁻¹, so the crystal would distort. That vibration's kinetic energy is 72% H, 13% C and 12% O. The model can't be solved with that vibration. ε∞, which doesn't depend on the vibrations, is 2.29."]}, "run_times": {"this_property": ["r²SCAN DFPT Γ-point phonons, permittivity and Born charges with their ground state (23 atoms, 60 k-points, further k-points of its own for the field's response): 62 s on 16 vCPUs (Intel Xeon).", "r²SCAN single point with band energies, 2 runs (23 atoms, 60 k-points): 10 s (bands at 189 k-points) and 14 s (bands at 393 k-points) on 16 vCPUs (Intel Xeon).", "r²SCAN single point with band energies (23 atoms, 60 k-points, bands at 1 k-point): 11 s on 4 vCPUs (Intel Xeon).", "Together these used 24 vCPU-minutes."]}}